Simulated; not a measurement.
{"formula": "C10H24CuN4O14", "space_group": "P-1", "property": "magnetic ground state among collinear orders", "method": {"name": "r²SCAN+rVV10", "program": "dft", "known_error": "On insulators without a U in our tests, it told rightly whether a magnet has a net moment or is an antiferromagnet in 124 of 135, missed measured ordered moments by 0.4 μB on average, and gave an order to 9 of 22 that really have none. Its competing phases and elements may have used any of our builds. Put on one zero, their energies agreed within 0.13 meV per atom in nine of ten, but about one magnetic run in fifty ended in another state."}, "notes": ["The moments are spins alone, and a site's is that within a sphere whose radius is about 0.4 of its atom's shortest bond.", "A label such as O1 counts that element's sites, in the structure's order.", "r²SCAN binds monovalent Cu in oxides too weakly against divalent Cu and the metal, by about 0.1 eV for each Cu atom in our test against measurement. So it makes Cu₂O unstable against CuO and Cu, though the real one is stable.", "Without a U, the gap in r²SCAN+rVV10 of a compound with moments on an open d shell can be several times too narrow."], "caution": "Some of these results are doubtful; see the notes after them.", "structure": {"cell": {"a": 6.582, "b": 7.501, "c": 10.055, "alpha": 72.33, "beta": 85.34, "gamma": 69.85}, "sites": [["N", "2i", 0.0664, 0.2915, 0.3857], ["N", "2i", 0.4759, 0.3804, 0.3788], ["H", "2i", -0.0336, 0.4387, 0.3507], ["H", "2i", -0.0266, 0.2018, 0.3966], ["H", "2i", 0.1232, 0.2696, 0.4844], ["H", "2i", 0.1783, 0.3804, 0.9215], ["H", "2i", 0.1825, 0.2397, 0.1947], ["H", "2i", 0.2159, 0.5766, 0.9158], ["H", "2i", 0.2603, 0.5359, 0.2099], ["H", "2i", 0.3532, 0.0879, 0.3425], ["H", "2i", 0.3371, 0.8179, 0.2087], ["H", "2i", 0.398, 0.7443, 0.5772], ["H", "2i", 0.4891, 0.3489, 0.179], ["H", "2i", 0.5298, 0.2241, 0.9182], ["Cu", "1a", 0, 0, 0], ["C", "2i", 0.1337, 0.1909, 0.7529], ["C", "2i", 0.1399, 0.989, 0.7404], ["C", "2i", 0.248, 0.2391, 0.2908], ["C", "2i", 0.3695, 0.3854, 0.2566], ["C", "2i", 0.428, 0.5272, 0.4356], ["O", "2i", 0.0695, 0.2221, 0.8693], ["O", "2i", 0.1039, 0.8693, 0.8527], ["O", "2i", 0.1756, 0.9574, 0.6254], ["O", "2i", 0.1858, 0.3091, 0.6523], ["O", "2i", 0.2781, 0.433, 0.9504], ["O", "2i", 0.2856, 0.6924, 0.3946], ["O", "2i", 0.3547, 0.8788, 0.1102]], "relaxed_in": "r²SCAN+rVV10", "starting_structure": "a measured one from the Crystallography Open Database"}, "values": {"magnetic_order": "ferromagnetic", "kind_of_order_is_decided_in_this_method": false, "net_moment_μB_per_formula_unit": 1.0, "magnetisation_T": 0.026, "site_moments_μB": {"Cu": 0.71, "O1": 0.05, "O2": 0.05}}, "ground_state": {"method": "r²SCAN+rVV10", "program": "dft", "energy_above_hull_meV_per_atom": 117}, "notes_on_the_results": {"notes": ["The lowest orders that were compared lie within 1 meV per magnetic atom of each other, so in this method the crystal would order only below about 10 K, if at all, unless other pairs of spins couple more strongly.", "The crystal's relaxation moved far from the starting structure.", "Its volume ends 6% smaller than in the measured structure from which it began. The calculation leaves out thermal and zero-point expansion.", "The magnetic order is undecided, since the lowest states are too close to rank with confidence. One of them has opposed spins and no net moment, and the values are for another.", "This is the lowest state found from nine collinear starts. With the full k-points, and relaxed only where that promised a gain, the best other state, in which the share of Cu–Cu pairs that are opposed is none at 6.58 Å, all at 7.50 Å and all at 10.06 Å, lies within 0.1 meV per Cu of it."]}}